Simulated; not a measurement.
{"material": "amorphous SiO₂/largely crystalline HfO₂ with an oxide layer of 50% Ba and 50% Th", "family": "dipole layers between amorphous silica and largely crystalline hafnia", "design": {"dopant": "Ba", "codopant": "Th", "share": 50}, "added_cations_1e14_per_cm2": {"Ba": 3.63, "Th": 3.63}, "method": "Learned potentials made this structure. NEP89 quenched the two films, and PET-MAD relaxed them, and then, with every mass set to 25 u, melted the middle of the stack at 5000 K, held it at 3200 K for 4.5 ps, cooled it to 1400 K in 9 ps and then to 100 K, and relaxed it. r²SCAN at 500 eV (PAW, Γ point, dipole correction) then relaxed it for up to 12 steps, towards 0.12 eV/Å. Atoms tagged 0 stayed where the potentials put them, and those tagged 2 moved as one body. The undoped stacks' and crystalline oxides' values were calculated beforehand in the DFT code, with the same PAW files. A threshold shift is the vacuum step of a blank, which is the same stack with a layer of HfO₂, less this stack's.", "check_against_measurements": "This method missed its check: for six elements, differences between mean shifts were 0.32 V off, where 0.25 was allowed and predicting no change gives 0.44. That supports a large change's direction, and not its size. The other quantities are unchecked. No measured shift was compared for Ba. No measured shift was compared for Th.", "limits": "There is no silicon channel, gate metal or fixed charge, and the layer was put at the interface by hand. The potentials have no explicit long-range electrostatics. PET-MAD's energies favour large dipoles more than r²SCAN's do, so it probably exaggerates differences between layers. The slab's free faces can set its gap. The melt's height is fixed by an assumed volume for each oxide, which the added thickness mostly repeats.", "note": "This is one small glass. Its step scatters from glass to glass by 0.6 to 1.2 V, depending on the layer, so only the mean of many is a prediction. A state's shares are as the DFT code divides it among the atoms, and another division would give other shares.", "zero_of_the_shifts": "The blank only adds HfO₂ to HfO₂, which should shift nothing, yet its vacuum step lies 0.26 ± 0.05 V from that of the stack with no layer, for an unknown cause. So the zero of these shifts is unsure by about that much, and those from the blank were mostly more negative than the measured ones.", "threshold_shift_of_all_cells_V": {"mean": -1.018, "standard_error": 0.074, "cells": 128, "mean_from_the_stack_with_no_layer": -0.753}, "r2SCAN": {"vacuum_step_hafnia_less_silica_eV": 1.793, "slab_gap_eV": 2.406, "highest_filled_state_shares": {"O": 0.95, "Si": 0.0, "Hf": 0.05, "Ba": 0.0, "Th": 0.0}, "lowest_empty_state_shares": {"O": 0.59, "Si": 0.4, "Hf": 0.0, "Ba": 0.01, "Th": 0.0}, "threshold_shift_V": -3.412, "largest_force_left_eV_per_angstrom": 0.803, "dopants": {"Ba": {"effective_coordination_number": 5.12, "oxygen_bond_angstrom": 2.667, "share_of_its_oxygens_on_Si": 0.75, "share_of_its_oxygens_on_Hf": 0.35}, "Th": {"effective_coordination_number": 6.17, "oxygen_bond_angstrom": 2.348, "share_of_its_oxygens_on_Si": 0.39, "share_of_its_oxygens_on_Hf": 0.7}}, "Si_O_Si_bridges": 41, "oxygens_on_one_Si": 15, "O_O_bonds": 0}, "structure_from_the_learned_potentials": {"cell_angstrom": [10.5, 10.5, 30.0], "elements": "O O O O O O Si Si O Si Si O Si Si O O O Si O O O O O Si O Si O O O O O O Si O O Si Si Si O Si O O O O Si O O O Si O O Si Si Si O Si O O O Si O Si O O O Si O O O Si O O O Hf O Hf O O Hf O O O O O Hf Hf O O O O O O Hf O Hf O O O O Hf O O O O O O Hf Hf Hf Hf O O Hf O O O Hf Hf O O O Hf O O O Hf Hf Hf O Hf O O O Hf Hf O O Hf O O O O O Hf O Ba Ba O O O O O O Th O O Ba O Ba Th Th O Th O", "tags": "01001011010111000000111110000110010111011001010100001110001000111111111121122112221212221211211211112221111212112222212221212222212112111211211111111111111111111111", "positions_angstrom": [[6.141, 8.973, 7.527], [0.902, 7.003, 12.848], [9.391, 1.949, 9.287], [10.166, 5.298, 6.481], [0.622, 7.582, 10.144], [6.963, 2.756, 8.639], [8.317, 3.178, 9.381], [9.108, 4.761, 16.592], [1.742, 6.793, 5.709], [4.596, 8.999, 10.773], [8.683, 5.002, 7.087], [9.159, 0.428, 11.361], [9.147, 4.229, 11.964], [5.536, 9.97, 17.816], [5.403, 3.307, 6.681], [3.148, 7.397, 7.885], [1.824, 9.548, 8.21], [3.17, 6.574, 6.481], [3.683, 3.306, 8.659], [4.172, 9.455, 9.276], [5.944, 9.69, 11.418], [1.23, 4.476, 13.595], [8.935, 7.454, 11.888], [3.634, 3.319, 10.362], [4.629, 7.327, 10.599], [0.199, 6.823, 6.231], [8.494, 9.266, 6.803], [4.538, 7.1, 5.752], [6.724, 8.22, 5.231], [4.051, 1.823, 10.831], [8.836, 1.84, 17.024], [7.877, 6.436, 6.865], [0.592, 8.653, 8.797], [2.172, 3.758, 10.718], [10.077, 9.801, 9.28], [9.048, 0.404, 9.774], [10.449, 6.9, 11.546], [6.218, 0.17, 12.798], [7.638, 0.006, 9.041], [7.542, 6.553, 12.24], [6.404, 8.789, 17.126], [3.407, 5.007, 6.732], [8.854, 4.558, 8.66], [9.67, 0.746, 13.965], [5.357, 8.448, 6.17], [10.188, 5.274, 11.199], [4.016, 9.436, 6.512], [6.267, 0.856, 18.317], [8.147, 7.855, 6.021], [7.968, 3.675, 6.401], [6.979, 1.038, 6.694], [7.304, 10.127, 7.514], [3.495, 0.87, 12.081], [5.359, 5.875, 10.2], [7.279, 1.434, 12.651], [4.506, 4.257, 7.648], [0.11, 7.644, 7.633], [5.345, 5.358, 8.561], [6.678, 9.773, 14.003], [3.329, 9.028, 7.96], [9.567, 7.525, 5.253], [6.842, 2.643, 7.029], [8.097, 3.61, 10.878], [2.191, 1.498, 12.687], [4.768, 0.862, 13.121], [8.918, 1.336, 12.707], [6.564, 7.051, 13.349], [4.246, 10.328, 16.882], [6.865, 6.123, 10.778], [1.671, 5.958, 13.986], [9.654, 2.849, 12.642], [10.248, 3.849, 15.966], [10.256, 3.58, 24.767], [3.355, 8.073, 19.331], [3.925, 4.527, 18.183], [10.254, 10.271, 23.241], [5.005, 9.152, 22.954], [1.472, 5.264, 18.03], [4.889, 4.673, 20.067], [5.004, 6.43, 22.755], [5.005, 3.901, 22.945], [6.753, 3.581, 24.764], [3.14, 3.812, 15.663], [8.504, 9.156, 22.949], [4.973, 0.808, 20.494], [6.754, 5.019, 23.235], [10.257, 6.387, 24.707], [10.252, 1.137, 24.718], [1.488, 2.106, 16.953], [1.504, 9.151, 22.95], [7.568, 4.446, 16.229], [2.486, 6.776, 20.351], [1.504, 7.678, 24.338], [3.162, 4.508, 21.045], [10.426, 2.6, 18.055], [8.505, 3.906, 22.952], [6.686, 4.357, 18.695], [4.939, 9.502, 19.298], [10.063, 5.125, 21.029], [7.183, 2.645, 17.582], [5.012, 1.18, 22.757], [8.504, 6.433, 22.752], [3.252, 8.827, 24.769], [6.636, 4.704, 21.182], [1.896, 9.439, 19.405], [3.274, 0.059, 21.221], [0.464, 7.044, 17.411], [1.504, 2.432, 24.343], [8.29, 4.371, 20.179], [5.004, 7.68, 24.341], [0.054, 8.842, 16.745], [6.777, 0.179, 21.117], [10.257, 5.017, 23.235], [3.255, 6.384, 24.71], [1.509, 6.428, 22.752], [10.253, 8.828, 24.765], [3.254, 10.265, 23.24], [9.195, 7.522, 20.666], [6.754, 6.387, 24.709], [6.755, 8.829, 24.767], [8.506, 1.186, 22.758], [1.53, 0.872, 20.419], [1.506, 3.899, 22.948], [5.057, 6.657, 19.27], [3.256, 3.578, 24.766], [3.256, 5.017, 23.236], [8.504, 7.683, 24.337], [5.006, 2.433, 24.34], [3.257, 1.136, 24.71], [8.633, 0.454, 20.349], [1.501, 1.179, 22.76], [5.739, 2.563, 16.248], [7.98, 6.403, 19.702], [6.755, 10.271, 23.242], [3.092, 5.592, 16.56], [8.374, 2.387, 19.686], [1.006, 2.958, 19.85], [8.505, 2.433, 24.344], [5.0, 2.658, 19.833], [10.33, 10.399, 21.2], [6.759, 1.138, 24.718], [1.231, 6.346, 15.544], [3.258, 6.226, 14.18], [1.437, 5.106, 20.088], [1.946, 0.347, 15.156], [4.535, 8.536, 14.74], [1.164, 4.824, 8.976], [0.03, 0.742, 18.856], [8.462, 9.064, 19.762], [9.273, 4.381, 18.238], [3.407, 9.729, 11.665], [0.087, 7.106, 19.372], [2.638, 7.667, 17.459], [6.656, 6.553, 17.745], [9.15, 6.409, 16.621], [5.001, 6.229, 16.263], [8.884, 8.9, 14.784], [8.217, 5.154, 12.894], [5.581, 4.408, 14.31], [1.138, 2.366, 14.507], [3.858, 2.419, 17.421], [2.993, 1.179, 19.013], [1.729, 10.224, 17.22], [4.695, 4.53, 10.879]]}, "structure_after_r2SCAN": {"cell_angstrom": [10.5, 10.5, 30.0], "elements": "O O O O O O Si Si O Si Si O Si Si O O O Si O O O O O Si O Si O O O O O O Si O O Si Si Si O Si O O O O Si O O O Si O O Si Si Si O Si O O O Si O Si O O O Si O O O Si O O O Hf O Hf O O Hf O O O O O Hf Hf O O O O O O Hf O Hf O O O O Hf O O O O O O Hf Hf Hf Hf O O Hf O O O Hf Hf O O O Hf O O O Hf Hf Hf O Hf O O O Hf Hf O O Hf O O O O O Hf O Ba Ba O O O O O O Th O O Ba O Ba Th Th O Th O", "tags": "01001011010111000000111110000110010111011001010100001110001000111111111121122112221212221211211211112221111212112222212221212222212112111211211111111111111111111111", "positions_angstrom": [[6.141, 8.973, 7.527], [0.737, 6.805, 12.806], [9.391, 1.949, 9.287], [10.166, 5.298, 6.481], [0.611, 7.593, 10.123], [6.963, 2.756, 8.639], [8.326, 3.194, 9.454], [8.646, 3.897, 16.398], [1.742, 6.793, 5.709], [4.453, 8.857, 10.755], [8.683, 5.002, 7.087], [8.928, 0.361, 11.315], [9.376, 4.099, 12.213], [5.069, 9.006, 17.402], [5.403, 3.307, 6.681], [3.148, 7.397, 7.885], [1.824, 9.548, 8.21], [3.17, 6.574, 6.481], [3.683, 3.306, 8.659], [4.172, 9.455, 9.276], [5.72, 9.526, 11.507], [0.317, 4.258, 13.151], [8.821, 7.422, 11.754], [3.572, 3.242, 10.331], [4.515, 7.194, 10.566], [0.199, 6.823, 6.231], [8.494, 9.266, 6.803], [4.538, 7.1, 5.752], [6.724, 8.22, 5.231], [3.846, 1.682, 10.689], [8.274, 0.804, 16.574], [7.877, 6.436, 6.865], [0.592, 8.653, 8.797], [2.152, 3.762, 10.743], [10.077, 9.801, 9.28], [9.033, 0.411, 9.766], [10.319, 6.85, 11.461], [5.78, -0.038, 12.908], [7.638, 0.006, 9.041], [7.552, 6.416, 12.23], [5.834, 7.778, 16.674], [3.407, 5.007, 6.732], [8.854, 4.558, 8.66], [9.331, 0.234, 13.867], [5.357, 8.448, 6.17], [10.093, 5.281, 11.032], [4.016, 9.436, 6.512], [6.048, -0.268, 17.867], [8.147, 7.855, 6.021], [7.968, 3.675, 6.401], [6.979, 1.038, 6.694], [7.304, 10.127, 7.514], [3.187, 0.704, 11.882], [5.34, 5.764, 10.218], [6.945, 1.119, 12.78], [4.506, 4.257, 7.648], [0.11, 7.644, 7.633], [5.345, 5.358, 8.561], [5.937, 9.57, 14.173], [3.329, 9.028, 7.96], [9.567, 7.525, 5.253], [6.842, 2.643, 7.029], [8.269, 3.55, 10.969], [1.778, 1.259, 12.29], [4.391, 0.862, 12.985], [8.578, 1.059, 12.737], [6.52, 6.962, 13.276], [3.826, 9.494, 16.474], [6.822, 5.999, 10.773], [1.152, 5.526, 13.792], [9.268, 2.536, 12.844], [9.812, 2.994, 15.783], [9.445, 2.228, 24.308], [2.798, 7.16, 19.241], [3.252, 3.6, 17.858], [9.443, 8.918, 22.783], [4.194, 7.8, 22.496], [0.801, 4.38, 17.787], [4.178, 3.722, 19.7], [4.193, 5.078, 22.296], [4.194, 2.548, 22.486], [5.941, 2.229, 24.306], [2.535, 2.92, 15.351], [7.693, 7.803, 22.49], [4.135, -0.282, 20.135], [5.943, 3.667, 22.776], [9.446, 5.034, 24.248], [9.441, -0.215, 24.26], [0.943, 1.077, 16.643], [0.692, 7.798, 22.491], [7.132, 3.599, 15.895], [1.905, 5.69, 19.986], [0.692, 6.326, 23.88], [2.442, 3.336, 20.64], [9.847, 1.529, 17.72], [7.694, 2.553, 22.494], [5.983, 3.35, 18.325], [4.372, 8.556, 18.82], [9.36, 3.786, 20.671], [6.684, 1.698, 17.234], [4.201, -0.173, 22.299], [7.693, 5.08, 22.294], [2.44, 7.474, 24.31], [5.873, 3.482, 20.782], [1.045, 8.213, 18.778], [2.522, -1.525, 20.687], [0.023, 6.296, 17.423], [0.693, 1.079, 23.885], [7.589, 3.234, 19.865], [4.193, 6.327, 23.883], [-0.268, 7.918, 16.271], [5.951, -1.016, 20.682], [9.445, 3.665, 22.777], [2.444, 5.031, 24.252], [0.698, 5.075, 22.294], [9.442, 7.475, 24.307], [2.443, 8.912, 22.782], [8.351, 6.548, 20.38], [5.942, 5.035, 24.251], [5.944, 7.476, 24.309], [7.694, -0.167, 22.299], [0.708, -0.479, 19.909], [0.695, 2.546, 22.49], [4.468, 5.699, 19.021], [2.444, 2.226, 24.307], [2.444, 3.664, 22.777], [7.692, 6.33, 23.878], [4.195, 1.081, 23.881], [2.446, -0.216, 24.251], [7.737, -0.708, 19.868], [0.689, -0.174, 22.302], [5.156, 1.673, 16.006], [7.313, 5.252, 19.437], [5.944, 8.918, 22.784], [2.552, 4.766, 16.266], [7.68, 1.266, 19.316], [0.357, 1.799, 19.456], [7.694, 1.08, 23.885], [4.302, 1.555, 19.374], [9.436, 9.04, 20.709], [5.948, -0.214, 24.259], [0.744, 5.581, 15.376], [2.74, 5.38, 13.951], [0.726, 4.063, 19.821], [1.635, -0.369, 14.68], [4.281, 7.615, 14.385], [1.122, 4.898, 9.051], [-0.656, -0.38, 18.404], [7.579, 7.895, 19.194], [8.576, 3.206, 17.947], [3.184, 9.554, 11.538], [-0.608, 6.06, 19.341], [2.26, 6.689, 17.248], [6.121, 5.577, 17.48], [8.727, 5.498, 16.681], [4.497, 5.236, 15.958], [8.038, 8.933, 15.41], [8.284, 5.112, 12.913], [5.155, 3.452, 14.099], [0.741, 1.664, 14.29], [3.263, 1.511, 17.144], [2.348, 0.005, 18.714], [1.426, 9.219, 16.644], [4.693, 4.387, 10.854]]}, "run_times": ["melt and quench of 2 cells with the learned potential PET-MAD, 64 runs (164 atoms): 2,105 to 6,146 s each on 4 vCPUs (AMD EPYC, Intel Xeon).", "r²SCAN relaxation, 128 runs (164 atoms): 163 to 2,644 s each on 16 vCPUs (AMD EPYC, Intel Xeon).", "HSE06 single point, 4 runs (164 atoms): 470 to 730 s each on 16 vCPUs (AMD EPYC, Intel Xeon)."]}